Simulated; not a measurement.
{"formula": "C18H10N2SSe", "space_group": "Pmn2_1", "property": "Bader charges", "method": {"name": "r²SCAN+rVV10, with Bader's analysis of the density", "program": "our DFT code", "known_error": "In our tests on over 100 crystals, our DFT code's and VASP's mean charges of an element differed by 0.01 e in the median, and by about 0.3 e at most, in perchlorates, where our DFT code's match a calculation with all the electrons."}, "notes": ["Sites are numbered by element in the order of the structure's list, and are given only where an element's atoms differ by 0.05 e or more.", "A Bader charge is not an oxidation state: in a salt it's usually smaller, and in an alloy it also counts how the atoms share the space.", "Our own script averages the atoms' charges, and gives any maximum of the density on a bond between two like atoms of a non-metal or metalloid to those atoms.", "The remaining notes are on the crystal's structure and ground state.", "In a crystal of molecules, the gap in r²SCAN+rVV10 was typically 35 to 45% narrower than by G₀W₀ in our tests."], "values": {"mean_charges_e": {"C": 0.08, "H": 0.07, "N": -1.28, "Se": 0.36, "S": 0.17}, "charges_of_unlike_sites_e": {"C1": -0.15, "C2": -0.21, "C3": 0.65, "C4": 0.01, "C5": -0.04, "C6": 0.51, "C7": -0.03, "C8": -0.03, "C9": -0.03}, "mean_basin_volumes_Å3": {"C": 10.1, "H": 6.4, "N": 16.9, "Se": 28.5, "S": 26.0}}, "structure": {"cell": {"a": 23.754, "b": 7.103, "c": 3.97}, "sites": [["C", "4b", 0.0576, 0.0174, 0], ["C", "4b", 0.0605, 0.8343, 0.113], ["C", "4b", 0.1042, 0.1378, 0.0527], ["C", "4b", 0.1097, 0.773, 0.2826], ["C", "4b", 0.1172, 0.59, 0.4157], ["C", "4b", 0.155, 0.9052, 0.3097], ["C", "4b", 0.1675, 0.5384, 0.5607], ["C", "4b", 0.2058, 0.8476, 0.4613], ["C", "4b", 0.2122, 0.6681, 0.5823], ["H", "4b", 0.0825, 0.491, 0.4037], ["H", "4b", 0.1014, 0.2827, 0.9654], ["H", "4b", 0.1731, 0.3966, 0.6564], ["H", "4b", 0.2398, 0.9486, 0.4786], ["H", "4b", 0.2518, 0.6271, 0.6958], ["N", "4b", 0.1515, 0.0852, 0.1947], ["Se", "2a", 0, 0.6633, 1.0326], ["S", "2a", 0, 0.1101, 0.7782]], "relaxed_in": "r²SCAN+rVV10", "starting_structure": "a measured one from the Crystallography Open Database"}, "ground_state": {"method": "r²SCAN+rVV10", "program": "our DFT code", "energy_above_hull_meV_per_atom": 242, "magnetic_order": "none"}, "notes_on_the_results": {"notes": ["The remaining notes are on the crystal's structure and ground state.", "Its volume ends 6% smaller than in the measured structure from which it began. The calculation leaves out thermal and zero-point expansion."]}, "run_times": {"this_property": ["Our DFT code, r²SCAN+rVV10 single point with Bader charges (64 atoms, 56 k-points): 26 s on 16 vCPUs (AMD EPYC)."]}}